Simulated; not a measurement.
{"formula": "Li3HTe", "space_group": "Pm-3m", "property": "effective masses", "method": {"name": "r²SCAN without spin–orbit coupling or phonons, as the bare bands' conductivity masses, averaged over each edge's carriers at 300 K", "program": "The DFT code and BoltzTraP2 26.3.1", "known_error": "In our tests against HSE06 with spin–orbit coupling, r²SCAN's mean masses were 8% off for the electrons of 12 semiconductors and 13% off for the holes of nine, which were mostly too light."}, "notes": ["The distance to the next band is the least at one k-point, among the states within 0.1 eV of the edge.", "The remaining notes are on the crystal's structure and ground state.", "The gap in r²SCAN is typically 20 to 30% too narrow, by our tests."], "structure": {"cell": {"a": 4.196}, "sites": [["Li", "3c", 0, 0.5, 0.5], ["H", "1b", 0.5, 0.5, 0.5], ["Te", "1a", 0, 0, 0]], "relaxed_in": "r²SCAN", "starting_structure": "a calculated one from the Alexandria database"}, "values": {"electron_mass_mₑ": 0.75, "electron_density_of_states_mass_mₑ": 2.2, "effective_density_of_conduction_states_at_300_K_per_cm3": 8.2e+19, "conduction_bottom_at": "R", "distance_to_the_next_conduction_band_eV": 0.0, "hole_mass_mₑ": 0.39, "hole_density_of_states_mass_mₑ": 1.3, "effective_density_of_valence_states_at_300_K_per_cm3": 3.7e+19, "valence_top_at": "M", "distance_to_the_next_valence_band_eV": 2.59}, "ground_state": {"method": "r²SCAN", "program": "dft", "energy_above_hull_meV_per_atom": 29, "magnetic_order": "none"}, "notes_on_the_results": {"notes": ["Three bands meet at the conduction bottom, to within 5 meV."]}, "run_times": {"this_property": ["r²SCAN single point with band energies, 6 runs (5 atoms, 128 k-points): from 5 s (bands at 250 k-points) to 9 s (bands at 320 k-points) on 4 vCPUs, summing to 46 s.", "BoltzTraP2, band interpolation and Boltzmann transport (5 atoms, 4 bands, 690 irreducible k-points): 30 s on 4 vCPUs (Intel Xeon).", "Together these used 5.1 vCPU-minutes."]}}